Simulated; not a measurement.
{"formula": "BaSr2SnS4", "space_group": "Imma", "property": "band gap", "method": {"name": "HSE06, without phonons or spin–orbit coupling, but for the values that name the coupling", "program": "dft", "known_error": "In our tests on 150 semiconductors to which it gave 1 to 4 eV, HSE06 missed the measured gap by 0.3 eV on average, and was up to about 1 eV too narrow in ionic ones."}, "notes": ["The change that spin–orbit coupling makes to the gap is from HSE06 made self-consistent with it.", "Coordinates of k are in the reciprocal axes of the conventional cell."], "values": {"band_gap_eV": 2.72, "gap_type": "direct", "valence_top_at": "zone-boundary point k = (0.5, 0, 0.5)", "conduction_bottom_at": "zone-boundary point k = (0.5, 0, 0.5)", "least_direct_gap_eV": 2.72, "band_gap_with_spin_orbit_eV": 2.69, "least_direct_gap_with_spin_orbit_eV": 2.69}, "structure": {"cell": {"a": 8.586, "b": 8.603, "c": 12.142}, "sites": [["Ba", "4c", 0.25, 0.25, 0.25], ["Sr", "4a", 0, 0, 0], ["Sr", "4d", 0.25, 0.25, 0.75], ["Sn", "4b", 0, 0, 0.5], ["S", "8h", 0, 0.0102, 0.7491], ["S", "8i", 0.2484, 0.25, 0.505]], "relaxed_in": "r²SCAN+rVV10", "starting_structure": "a calculated one from the Alexandria database"}, "ground_state": {"method": "r²SCAN+rVV10", "program": "dft", "energy_above_hull_meV_per_atom": 86, "band_gap_eV": 2.23, "band_gap_with_spin_orbit_eV": 2.23, "magnetic_order": "none"}, "run_times": {"this_property": ["HSE06 single point with band energies (16 atoms, 3×3×3 k-mesh, bands at 6 k-points): 29 s on 16 vCPUs (AMD EPYC).", "HSE06 single point (16 atoms, 2×2×2 k-mesh): 8 s on 16 vCPUs (AMD EPYC).", "HSE06+SOC single point (16 atoms, 2×2×2 k-mesh): 35 s on 16 vCPUs (AMD EPYC).", "Together these used 19 vCPU-minutes."]}}